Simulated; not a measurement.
{"formula": "CaPd2Al2", "space_group": "I4/mmm", "property": "electric field gradients and quadrupole couplings", "method": {"name": "r²SCAN", "program": "our DFT code", "known_error": "In our tests on 74 crystals, 83 quadrupole couplings of various elements lay typically 10% from the measured ones, and within 25% four times in five, though small ones can be far off."}, "notes": ["The gradients are for atoms at rest. Vzz is the tensor's principal value of largest size. A coupling is the size of eQVzz/h, for the isotope's tabulated quadrupole moment Q (Stone, IAEA, INDC(NDS)-0833, 2021). A site's number counts its element's sites in the structure's order."], "caution": "Some of these results are doubtful; see the notes after them.", "values": {"sites": {"Ca": {"Vzz_1e21_V_per_m2": 0.64, "asymmetry": 0.0, "isotope": "43Ca", "quadrupole_coupling_size_MHz": 0.631, "highest_NQR_line_MHz": 0.135}, "Pd1": {"Vzz_1e21_V_per_m2": 8.33, "asymmetry": 0.0, "isotope": "105Pd", "quadrupole_coupling_size_MHz": 133, "highest_NQR_line_MHz": 39.9}, "Pd2": {"Vzz_1e21_V_per_m2": -3.5, "asymmetry": 0.0, "isotope": "105Pd", "quadrupole_coupling_size_MHz": 55.8, "highest_NQR_line_MHz": 16.7}, "Al1": {"Vzz_1e21_V_per_m2": 2.86, "asymmetry": 0.48, "Vzz_axis": "at right angles to c", "isotope": "27Al", "quadrupole_coupling_size_MHz": 10.1, "highest_NQR_line_MHz": 2.92}, "Al2": {"Vzz_1e21_V_per_m2": -1.69, "asymmetry": 0.0, "Vzz_axis": "along c (towards a neighbouring Pd)", "isotope": "27Al", "quadrupole_coupling_size_MHz": 6.0, "highest_NQR_line_MHz": 1.8}}}, "structure": {"cell": {"a": 4.28, "c": 20.642}, "sites": [["Ca", "4e", 0, 0, 0.1269], ["Pd", "4d", 0, 0.5, 0.25], ["Pd", "4e", 0, 0, 0.4308], ["Al", "4c", 0, 0.5, 0], ["Al", "4e", 0, 0, 0.3113]], "relaxed_in": "r²SCAN", "starting_structure": "a calculated one from the Alexandria database"}, "ground_state": {"method": "r²SCAN", "program": "our DFT code", "energy_above_hull_meV_per_atom": 47, "magnetic_order": "none"}, "notes_on_the_results": {"notes": ["By Löwdin's projections, Al1's p orbital along the axis of Vzz holds 0.67 electrons, and the two across it 0.81 each on average; Al2's p orbital along the axis of Vzz holds 0.83 electrons, and the two across it 0.74 each on average. These counts move charge from anions to cations, so they compare only between sites with like neighbours, and to about 0.03 electron. In our tests an imbalance of under 0.2 electron followed the gradient poorly.", "The gradient at Pd1 and Pd2 is what is left of large parts that cancel. In our repeats of gradients over 0.3 × 10²¹ V/m² that passed our other checks, our DFT code's and VASP's sizes differed by over a quarter at 3 of 36 sites of Pd and 12 of 55 of Pt.", "At Ca, Pd1 and Pd2, a coarser mesh of k-points may change the gradient by up to a quarter, or by 0.04 × 10²¹ V/m² where it is small.", "The remaining notes are on the crystal's structure and ground state.", "Another structure of this formula, one from Alexandria in space group P4/nmm, lies 18 meV per atom below the crystal."]}, "run_times": {"this_property": ["Our DFT code, r²SCAN single point with electric field gradients, 2 runs (10 atoms): 6 s (2,304 k-points) and 10 s (1,125 k-points) on 16 vCPUs (AMD EPYC).", "Our DFT code, r²SCAN single point (10 atoms, 512 k-points): 22 s on 4 vCPUs (Intel Xeon).", "Together these used 5.7 vCPU-minutes."]}}